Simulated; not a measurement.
{"film": "amorphous InGaZnO₄ (cooled at 3 K/ps)", "defect": "one H in an oxygen vacancy", "method": "Plane-wave PAW DFT in VASP 6.6.1, with the potentials In_d, Ga_d_GW, Zn, O and H, at 450 eV, in a periodic amorphous cell of about 72 metal atoms, made self-consistent at the one k-point (¼, ¼, ¼). Each run begins with a rough one in PBEsol, which in a charged cell gives a BRMIX warning, as it starts from neutral atoms. Every run is a single point at a structure that r²SCAN relaxed in our DFT code, in a cell that a learned potential had quenched. A defect's structure is a minimum from a search about one site. It needn't be the lowest there, nor its charge the stable one. The cell has one defect for about 100 O, and a uniform background cancels any charge. Its O are matched to the perfect film's by the least movement, which also names any vacant site, and a distance from the defect is from the nearest of that site and its H. r²SCAN and LAK are meta-GGAs, and HSE06 is a screened hybrid. A quadrupole coupling, as NMR sees it, is C_Q = eQV_zz/h, where V_zz is the largest principal value in size of the electric field gradient at the nucleus, with the atoms at rest and no spin. η is that tensor's asymmetry, from 0 to 1, and near 1 the sign of C_Q means little. Q is 2.85783 for ²H, −25.58 for ¹⁷O, 772 for ¹¹⁵In, 107 for ⁷¹Ga and 122 for ⁶⁷Zn, in mb (Pyykkö, Mol. Phys. 116, 1328, 2018), the last good to 8%. The cores are frozen, so their polarisation is left out. The atoms described are any H, any hydroxyl's O, the nearest metal to any H on metal and, where electrons are trapped, the nearby metal or pair of metals whose spheres gain most s electrons in r²SCAN. Beside an H, those must also match the metals that hold the electrons in our DFT code. If that leaves no O or no metal, the most changed one is added, which is that within 4 Å whose 1s level the defect moves most, up or down. In, Ga and Zn count as bonded to O within 2.65, 2.35 and 2.5 Å, and to H within 2.45, 2.2 and 2.25, and H to O within 1.3.", "film's_making": "The film is modelled by 8 cubic, periodic and stoichiometric cells of 168 atoms, with no surface and no hydrogen of their own. A learned potential cooled each from a melt, at 3 K/ps from 1,900 to 700 K, at no pressure. r²SCAN relaxed the cells to zero pressure, though a cube keeps a shear stress of about 1 GPa, and aged them: it put a vacancy (neutral, and +2) or a proton at each O, or a hydride beside each metal atom, relaxed, undid that and relaxed again, and kept any form that was over 0.04 eV lower with no O–O or metal–metal bond. A wider search can still find lower ones. A sputtered or ALD film isn't made so, and its structure may differ.", "known_errors": "Against PySCF's r²SCAN with all electrons in 11 small molecules, the gradients at In, Ga and Zn were on average 10 to 12% too small with the usual potentials, and 2 to 4% with semicore ones, which free the next s and p shells. With either they were about 4% too small at O, and 3% too large at H. In four cells of amorphous InGaZnO₄, semicore potentials raised In's by 10%, Ga's by 9% and Zn's by 4%. No value here is corrected for that. In five defects' cells with the usual potentials, a cutoff of 600 eV or four k-points moved an element's in r²SCAN by under 1% on average. No larger cell was tried, and no second code has repeated a film.", "lab_check": "Against seven measured couplings of Zn, Ga and O in crystalline oxides and hydroxides, r²SCAN's median miss was 20%, which misses our bar of 15%, LAK's 20% and HSE06's 18%. r²SCAN's were 20 to 26% too small at three Ga, 43% at the one Zn, and up to 17% too large at three O. With semicore potentials, which we tried afterwards, its median miss was 18%. We found none at In or H, or in a film.", "series": "Quadrupole couplings: single H atoms in oxygen vacancies in amorphous InGaZnO₄ (cooled at 3 K/ps)", "cell": {"name": "cell 2, site 90", "atoms_with_no_defect": "In24 Ga24 Zn24 O96", "side_Å": 12.95, "film's_density_g/cm³": 5.88}, "charge": "+1", "hydrogen_is": "H on metal", "metals_about_the_vacant_site_in_the_perfect_film": "Ga2Zn", "atoms_within_4_Å_of_the_defect_or_described_below,_by_their_numbers_in_this_cell,_xyz_in_Å": "the vacant site: 0.15 0.29 0.31; H 167: 0.00 0.00 0.00; Ga 35: -1.21 -0.70 0.79; Zn 53: 0.93 0.56 -1.34; Ga 37: 1.58 1.14 1.64; O 79: 2.23 1.21 -0.04; O 76: 0.10 0.83 2.74; O 136: -1.94 -1.96 -0.32; O 120: -2.43 0.42 1.52; O 116: -0.63 -1.90 2.09; O 134: 0.50 2.30 -1.96; O 99: -1.66 -0.25 -2.66; O 117: 1.50 -0.68 -2.70; O 77: 2.50 -0.27 2.50; O 103: 0.31 3.53 0.95; Zn 51: 0.46 -3.26 1.18; In 21: 0.81 -1.14 3.60; Zn 57: -1.88 1.10 3.22; Ga 39: -0.18 -0.78 -3.67; In 6: -0.71 3.73 -1.02; O 164: 1.75 -3.35 -0.33; Zn 69: 1.28 -2.83 -2.21; O 135: 3.75 -1.09 -0.16; O 75: 2.35 2.62 2.56; Ga 24: -2.74 1.24 -2.51", "about_this_form": ["The perfect film here is a lower form of the cell, to which the search for this defect led.", "The film doesn't go back once this defect is undone, so its changes include a lasting rearrangement."], "nuclei": [{"nucleus": "²H of atom 167", "is": "an H on metal", "neighbours_(and_how_many_O_each_metal_has)": "Ga at 1.61 Å (3 O), Zn at 1.72 Å (3 O); nearest O at 2.54 and 2.77 Å", "C_Q_MHz": {"r²SCAN": 0.1, "LAK": 0.103, "HSE06": 0.102}, "η": {"r²SCAN": 0.12, "LAK": 0.12, "HSE06": 0.11}}, {"nucleus": "¹⁷O of atom 77", "is": "the most changed O within 4 Å", "neighbours_(and_how_many_O_each_metal_has)": "Ga at 1.88 Å (4 O), In at 2.19 Å (7 O), In at 2.19 Å (6 O)", "from_the_defect_Å": 3.26, "in_the_perfect_film": "Ga at 1.98 Å (5 O), In at 2.16 Å (4 O), In at 2.22 Å (6 O), In at 2.32 Å (6 O)", "moved_from_there_Å": 0.24, "in_the_perfect_film_in_r²SCAN": {"C_Q_MHz": -2.13, "η": 0.24}, "C_Q_MHz": {"r²SCAN": 1.9, "LAK": 1.79, "HSE06": 1.96}, "η": {"r²SCAN": 0.54, "LAK": 0.51, "HSE06": 0.63}}, {"nucleus": "⁷¹Ga of atom 35", "is": "the nearest metal to an H on metal", "neighbours": "O at 1.81, 1.82 and 1.86 Å; H at 1.61 Å; nearest metal Zn at 2.98 Å", "from_the_defect_Å": 1.61, "in_the_perfect_film": "O at 1.80, 1.83, 1.83 and 1.89 Å; nearest metal Zn at 2.97 Å", "moved_from_there_Å": 0.12, "in_the_perfect_film_in_r²SCAN": {"C_Q_MHz": 16.1, "η": 0.43}, "C_Q_MHz": {"r²SCAN": -10.0, "LAK": -10.0, "HSE06": -10.7}, "η": {"r²SCAN": 0.75, "LAK": 0.75, "HSE06": 0.69}}], "other_atoms_within_4_Å": {"columns": "the atom (and its neighbours), its distance from the defect in Å, C_Q in MHz in the perfect film in r²SCAN, the same here in r²SCAN, LAK and HSE06, and η here in r²SCAN", "rows": ["Zn 53 (3 O and 1 H, was 4 O) 1.72 18.8 24.0 24.0 24.3 0.54", "Ga 37 (4 O, was 5 O) 2.13 22.3 -21.4 -21.7 -22.3 0.59", "O 79 (Ga2Zn) 2.30 -5.18 6.14 5.84 6.28 0.91", "O 76 (InGaZn2) 2.50 2.21 -3.65 -3.57 -3.70 0.52", "O 136 (InGaZn) 2.77 3.45 3.39 3.11 3.58 0.80", "O 120 (InGaZn) 2.86 5.52 5.25 4.81 5.49 0.15", "O 116 (InGaZn2) 2.89 1.04 -1.72 -1.61 -1.79 0.50", "O 134 (In2Zn) 3.05 5.54 6.06 5.68 6.27 0.19", "O 99 (InGa2) 3.15 5.08 4.82 4.50 5.02 0.54", "O 117 (GaZn3) 3.16 -2.30 -2.30 -2.21 -2.35 0.60", "O 103 (In2Ga) 3.31 3.90 3.52 3.28 3.69 0.28", "Zn 51 (4 O) 3.49 24.3 26.8 27.3 27.4 0.43", "In 21 (7 O, was 6 O) 3.64 -149 -79 -78 -84 0.79", "Zn 57 (4 O) 3.65 26.3 27.6 28.2 28.2 0.69", "Ga 39 (4 O) 3.76 22.8 -24.5 -24.6 -25.8 0.75", "In 6 (5 O) 3.79 120 139 136 144 0.82", "O 164 (In2Zn2, was InZn2) 3.79 2.11 -2.21 -2.05 -2.32 0.34", "Zn 69 (5 O) 3.81 -28.1 -23.8 -24.2 -25.0 0.27", "O 135 (InGaZn) 3.89 5.32 5.00 4.74 5.13 0.24", "O 75 (In2GaZn) 3.91 2.12 -2.33 -2.18 -2.50 0.72", "Ga 24 (4 O) 3.92 -25.6 -24.6 -24.5 -25.8 0.93"]}, "run_times": ["r²SCAN ground state, with core levels and field gradients, in VASP, 2 runs (168 atoms): 463 to 555 s each on 16 vCPUs (Intel Xeon).", "LAK ground state, with core levels and field gradients, in VASP (168 atoms): 895 s on 16 vCPUs (AMD EPYC).", "HSE06 ground state, with core levels and field gradients, in VASP (168 atoms): 3,363 s on 16 vCPUs (AMD EPYC)."]}